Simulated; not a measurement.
{"formula": "ScZrCo2", "space_group": "P4/mmm", "property": "magnetic ground state among collinear orders", "method": {"name": "r²SCAN", "program": "dft", "known_error": "On metals of V to Ni other than oxides and halides in our tests, it told rightly whether a magnet has a net moment or is an antiferromagnet in 82 of 96, made strong magnets' net moments 14% too large on average, and gave moments to 13 of 22 that have no magnetic order. Its competing phases and elements may have used any of our builds. Put on one zero, their energies agreed within 0.13 meV per atom in nine of ten, but about one magnetic run in fifty ended in another state."}, "notes": ["The moments are spins alone, and a site's is that within a sphere whose radius is about 0.4 of its atom's shortest bond.", "The polarisation is averaged over about 0.1 eV.", "Moments that are too large can reverse the polarisation's sign, as they do in iron.", "r²SCAN puts the magnetic metals Cr, Fe and Co too low in energy beside many of their compounds, so one that has been made can seem unstable, most of all where that element is among its competing phases.", "In our tests r²SCAN made most magnetic metals' net moments too large, a few by over half. A weak moment can be several times too large, and even a large one may not be real."], "caution": "Some of these results are doubtful; see the notes after them.", "values": {"magnetic_order": "ferromagnetic", "kind_of_order_is_decided_in_this_method": true, "net_moment_μB_per_formula_unit": 1.19, "magnetisation_T": 0.22, "site_moments_μB": {"Sc": -0.31, "Zr": -0.31, "Co": 1.31}, "spin_polarisation_at_fermi_level_percent": 53, "list_of_orders": [{"order": "parallel spins", "energy_meV_per_magnetic_atom": 0}, {"order": "spins opposed in all of the Co–Co pairs at 3.10 Å, none at 3.18 Å and none at 3.26 Å", "energy_meV_per_magnetic_atom": 39}, {"order": "spins opposed in none of the Co–Co pairs at 3.10 Å, half at 3.18 Å and none at 3.26 Å", "energy_meV_per_magnetic_atom": 65}, {"order": "spins opposed in none of the Co–Co pairs at 3.10 Å, none at 3.18 Å and all at 3.26 Å", "energy_meV_per_magnetic_atom": 79}]}, "structure": {"cell": {"a": 3.181, "c": 6.36}, "sites": [["Sc", "1a", 0, 0, 0], ["Zr", "1b", 0, 0, 0.5], ["Co", "2h", 0.5, 0.5, 0.2564]], "relaxed_in": "r²SCAN", "starting_structure": "a guess, made by putting other elements into a known structure and scaling its cell"}, "ground_state": {"method": "r²SCAN", "program": "dft", "energy_above_hull_meV_per_atom": 7}, "notes_on_the_results": {"notes": ["By their coarse meshes of k-points, the list's energies can be several meV off.", "The crystal lies 7 meV per atom above another structure of this formula, one from the Materials Project in space group Fm-3m.", "The opposed moments on Sc and Zr are too small to count in the order's name, and over 0.5 μB they would make it ferrimagnetic.", "This is the lowest state found from 14 collinear starts. The list's distances and energies, per Co, are from rougher runs with fewer k-points, on the structure relaxed from parallel spins. With the two compared states relaxed and with the full k-points, the best other state of short period (spins opposed in none of the pairs at 3.10 Å, half at 3.18 Å and none at 3.26 Å) lies 67 meV per Co higher. An order that turns over less often, as with two layers up and two down, or unevenly, as with one spin in four, lies closer to parallel spins, at +35 meV per Co with the full k-points, but isn't counted as the best other state. The list leaves out further states, from +82 up."]}}